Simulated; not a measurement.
{"formula": "CaTiO3", "space_group": "Pm-3m", "property": "relaxed structure and ground state", "method": {"name": "vdW-DF2", "program": "VASP 6.6.1", "in_general": "The crystal is relaxed with density functional theory in VASP, a plane-wave PAW code, using vdW-DF2, a nonlocal van der Waals functional, with spin. DFT starts from a learned potential's guess (PET-MAD or PET-OMat) where that lies near the starting structure, and from the starting structure too where the guess goes far. A few collinear magnetic orders are tried wherever a moment survives, and the relaxation keeps the starting symmetry unless such an order lowers it. All this is at 0 K, for perfectly ordered crystals, without zero-point energy, spin–orbit coupling or a Hubbard U. VASP gives the energies, forces and stresses, and our own optimiser moves the atoms and the cell, with the stress corrected for the finite cutoff."}, "values": {"volume_Å3_per_atom": 12.12, "density_g_per_cm3": 3.72, "formation_energy_eV_per_atom": -3.428, "band_gap_eV": 1.84, "least_direct_gap_eV": 2.31, "magnetic_order": "none"}, "structure": {"cell": {"a": 3.928}, "sites": [["Ca", "1a", 0, 0, 0], ["Ti", "1b", 0.5, 0.5, 0.5], ["O", "3c", 0, 0.5, 0.5]], "relaxed_in": "vdW-DF2", "starting_structure": "a calculated one from the Materials Project", "before_relaxation": {"space_group": "Pm-3m", "cell": {"a": 3.889}, "sites": [["Ca", "1a", 0, 0, 0], ["Ti", "1b", 0.5, 0.5, 0.5], ["O", "3c", 0, 0.5, 0.5]]}}, "notes_on_the_results": {"notes": ["Relaxed CaTiO₃: space group Pm-3m, 5 atoms in the primitive cell, 12.12 Å³ per atom, 3.72 g/cm³", "Neighbours: Ca has 12 O at 2.78 Å [CaO₁₂ cuboctahedron]. Ti has 6 O at 1.96 Å [TiO₆ octahedron]. O has 2 Ti at 1.96 Å (180° apart) and 4 Ca at 2.78 Å. The shortest Ca–Ti distance is 3.40 Å, Ca–Ca 3.93 Å and Ti–Ti 3.93 Å.", "Formation energy: −3.428 eV per atom, from fcc Ca (space group Fm-3m), hcp Ti (space group P6_3/mmc) and O₂ molecules.", "Magnetism: no moments survive from a start with parallel spins.", "Band gap (vdW-DF2): 1.84 eV, indirect, from R to Γ. The least direct gap is 2.31 eV, at Γ."], "on_the_method": {"caveats": ["At room temperature the crystal is orthorhombic, so a measurement may be of that form and not of this one."]}}, "run_times": {"this_calculation": ["VASP, vdW-DF2 single point, 2 runs (5 atoms): 19 s (5×5×5 k-mesh, spin-polarised, light settings) and 28 s (500 k-points) on 16 vCPUs.", "The learned potential PET-OMat, finite-difference Hessian to precondition DFT's relaxation (5 atoms): 6 s on 4 vCPUs (AMD EPYC).", "VASP, vdW-DF2 relaxation (5 atoms, 5×5×5 k-mesh, 3 steps): 64 s on 16 vCPUs (AMD EPYC).", "VASP, vdW-DF2 single point with band energies (5 atoms, 128 k-points, bands at 49 k-points): 26 s on 16 vCPUs (AMD EPYC).", "Together these used 37 vCPU-minutes."]}}